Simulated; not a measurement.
{"formula": "Fe3Pt3Cu2", "space_group": "Immm", "property": "orbital make-up of the electronic states", "method": {"name": "r²SCAN, with Löwdin's projections of the states", "program": "our DFT code", "known_error": "In our tests on 61 crystals, our DFT code and VASP agreed within 0.05 eV on a centre and 1 point on a share nine times in ten, but another choice of orbitals often changes a share by 10 to 60% of itself, and typically moves a centre by 0.1 eV, or by 0.3 for an early metal's d and 0.7 for a metal's p."}, "notes": ["Our DFT code projects the states on free atoms' orbitals, made orthogonal by Löwdin's method, and our own script averages over energy, so counts and shares are approximate.", "A shell's centre is the mean energy of the middle 80% of its filled states, over all its element's atoms, and its marks are the means around their 10% and 90% points. Its count includes its share of the bonds, so a formally empty shell has one too.", "Energies are from the Fermi level, and states are counted down to −12 eV. A shell may have gaps between its marks, so its centre is a mean and needn't be a level. Weight in a distant band can pull a mark far out, and the centre too.", "Densities of states are of both spins, and are converged to about 5%, except beside narrow peaks and in dips. Those at the Fermi level are averaged over about 0.1 eV, so beside a steep edge they take in its tail.", "The rest of the states lies in shells that aren't named, such as most elements' outer s, or in no orbital, as between the atoms. Most metals' empty p shells aren't projected on, so their neighbours' counts and shares take in part of that weight.", "These states are calculated without spin–orbit coupling, which would split Pt 5d.", "The remaining notes are on the crystal's structure and ground state.", "r²SCAN puts the magnetic metals Cr, Fe and Co too low in energy beside many of their compounds, so one that has been made can seem unstable, most of all where that element is among its competing phases.", "r²SCAN can give a metal moments that are too large, or that the real one lacks, and can choose the wrong order."], "structure": {"cell": {"a": 3.708, "b": 3.793, "c": 15.189}, "sites": [["Fe", "2a", 0, 0, 0], ["Fe", "4j", 0.5, 0, 0.3713], ["Pt", "2c", 0.5, 0.5, 0], ["Pt", "4j", 0.5, 0, 0.1288], ["Cu", "4i", 0, 0, 0.2506]], "relaxed_in": "r²SCAN", "starting_structure": "a calculated one from the Alexandria database"}, "values": {"filled_shells": {"Fe 3d": {"electrons_per_atom": 6.5, "centre_eV": -3.38, "lower_mark_eV": -5.6, "upper_mark_eV": -0.8}, "Pt 5d": {"electrons_per_atom": 9.1, "centre_eV": -3.79, "lower_mark_eV": -6.0, "upper_mark_eV": -1.4}, "Cu 3d": {"electrons_per_atom": 9.7, "centre_eV": -2.9, "lower_mark_eV": -4.6, "upper_mark_eV": -1.7}}, "states_at_the_fermi_level_per_eV_per_atom": 0.43, "mean_states_per_eV_per_atom_in_ranges_from_the_fermi_level": {"−1.5 to 0 eV": 0.8, "−0.3 to 0 eV": 0.54, "0 to 0.3 eV": 0.48, "0 to 1.5 eV": 0.78}, "shares_at_the_fermi_level_percent": {"Fe 3d": 43, "Pt 5d": 23, "Cu 3d": 7, "the rest": 26}, "states_at_the_fermi_level_per_eV_per_atom_of_its_element": {"Fe 3d": 0.5, "Pt 5d": 0.27, "Cu 3d": 0.12}}, "ground_state": {"method": "r²SCAN", "program": "our DFT code", "energy_above_hull_meV_per_atom": 51, "magnetic_order": "ferromagnetic"}, "notes_on_the_results": {"notes": ["Within 1.5 eV of the Fermi level the density of states, per eV and atom and averaged over about 0.1 eV, is highest (1.28) at the lower end of that range. Within 1.5 eV of the Fermi level it is lowest (0.42) at +0.05 eV."]}, "run_times": {"this_property": ["Our DFT code, r²SCAN single point with density of states (8 atoms, 10×10×10 k-mesh, 18×18×18 k-mesh for the density of states, spin-polarised): 87 s on 16 vCPUs (AMD EPYC)."]}}